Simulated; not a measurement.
{"formula": "AgAuNb2S4", "space_group": "P-3m1", "property": "optical response and colour of a metal", "method": {"name": "r²SCAN", "program": "dft", "known_error": "In our tests on 21 metals, its reflectance near 633 nm missed the measured one by 4 percentage points in the median, but by 19 to 28 in copper, TiN and AuAl₂, and in an earlier test by 38 in VN."}, "notes": ["The spectrum is that of independent particles, without local fields or spin–orbit coupling. The free electrons' damping isn't calculated, but taken as 0.1 eV. The transitions between bands are smeared by 0.1 eV, and their lifetimes, which would smooth peaks and dips, are left out.", "A reflectance is a flat surface's at normal incidence, and the colour is that of its mirror reflection in daylight. They and ε are means over polarisations. The film is free-standing and has that mean ε, and the sunlight is AM1.5G. The sphere is far smaller than the wavelength, and a value for a range is a mean over photon energy. The dip is the lowest clear local minimum from 390 to 750 nm, and its place is only rough.", "The remaining notes are on the crystal's structure and ground state.", "r²SCAN puts Cu's and Ag's filled d levels too high, so such a compound's gap is typically 0.6 to 1.1 eV too narrow, and can close."], "caution": "Some of these results are doubtful; see the notes after them.", "structure": {"cell": {"a": 3.35, "c": 15.596}, "sites": [["Ag", "1a", 0, 0, 0], ["Au", "1b", 0, 0, 0.5], ["Nb", "2d", "1/3", "2/3", 0.2524], ["S", "2c", 0, 0, 0.1534], ["S", "2c", 0, 0, 0.3512]], "relaxed_in": "r²SCAN", "starting_structure": "a calculated one from the Open Quantum Materials Database"}, "values": {"unscreened_plasma_energy_of_free_electrons_eV": null, "polarisation_of_plasmon_and_onset": "none, as they are those of the mean ε", "lowest_plasmon_eV": null, "interband_onset_eV": 0.72, "reflectance_percent": {"450 nm": 30, "550 nm": 36, "633 nm": 42, "650 nm": 43}, "permittivity_at_633_nm": {"ε1": 9.5, "ε2": 13}, "dip_in_reflectance": {"wavelength_nm": 470, "reflectance_percent": 28}, "interband_ε2": {"0.5 eV": 0.0, "0.75 eV": 1.7, "1 eV": 8.8, "1.25 eV": 10, "1.5 eV": 10, "2 eV": 13, "3 eV": 8.2, "5 eV": 13}, "colour_CIELAB": {"L*": 67, "a*": 4, "b*": 8, "C*": 9}, "sunlight_absorbed_by_an_opaque_piece_percent": 61, "daylight_through_a_10_nm_film_percent": 39, "width_of_hyperbolic_range_eV": 0.0, "absorption_of_a_small_sphere_in_water_um2_per_um3": {"400 to 700 nm": 9.6, "700 to 1350 nm": 2.9}, "mean_interband_ε2_from_800_to_2500_nm": 6.6}, "ground_state": {"method": "r²SCAN", "program": "dft", "energy_above_hull_meV_per_atom": 0, "magnetic_order": "none"}, "notes_on_the_results": {"notes": ["In this method it is a semimetal, whose few free carriers depend on how the Fermi level is smeared. Their plasma energy comes out about 0.6 eV, which is too rough to count as a value, and the plasmon gets none either.", "Up to 8 eV, the mean ε₂ of the transitions between bands has local peaks of 14 at 1.9 eV, 14 at 3.4 eV and 13 at 5.0 eV. It first reaches 1 at 0.72 eV.", "Between 0.5 and 5 eV, a small sphere of it in water absorbs with its most prominent peak at 4.18 eV, where its cross-section for each volume is 33 μm² per μm³ and ε is 1.4 + 7.1i for the polarisation that absorbs most. The sphere's plasmon needs ε₁ near −3.5 and a small ε₂.", "From 5.38 eV to 5.94 eV, ε₁ is negative for one polarisation and positive for another, and that is the widest of several such stretches. But to count as hyperbolic it has to be larger in size than ε₂ in both, and no such range is 0.05 eV wide. Within that stretch it comes nearest at 5.64 eV, where ε is −1.8 + 7.4i across c and 6.3 + 12i along c."]}, "run_times": {"this_property": ["r²SCAN single point with independent-particle optics (8 atoms, 441 k-points, 100 bands, k·p interpolation between the k-points): 42 s on 4 vCPUs (AMD EPYC)."]}}